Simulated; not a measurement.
{"formula": "LiYbAs", "space_group": "Pnma", "property": "surface energy and work function", "of": {"face": "(1 0 0)", "terminations": ["half a plane of Yb, with Yb at 0.27 Å beneath it as cut", "half a plane of Yb, with Li at 0.91 Å beneath it as cut"]}, "method": {"name": "r²SCAN on a slab", "program": "dft"}, "notes": ["The cut leaves half of one plane on each side, and a face that ends in a whole plane can have very different values.", "The cut breaks 17.9 Li–Yb (3.08 to 3.35 Å), 13.4 Yb–As (2.95 to 3.06 Å) and 6.0 Li–As (2.73 Å) bonds per nm², for the two new faces together.", "The slab's two sides differ, so its energy and stress are their means, and any pair of numbers is in the order of the terminations.", "The slab is bare and stoichiometric. A learned potential (PET-OMat) chose its cut and starting positions, from which r²SCAN relaxed it, with its middle held.", "The values leave out spin–orbit coupling.", "The remaining notes are on the crystal's structure and ground state.", "A real form can lie above another if it is made at high pressure or temperature. DFT can also misrank two forms, as r²SCAN puts rutile above anatase, and hcp Co above bcc.", "r²SCAN binds trivalent Yb too weakly, by about 0.6 eV for each Yb atom beyond its usual error, and divalent YbCl₂ by 0.4, in our tests against measurement."], "caution": "Some of these results are doubtful; see the notes after them.", "values": {"mean_surface_energy_J_per_m2": null, "work_function_eV": null}, "structure": {"cell": {"a": 7.106, "b": 4.242, "c": 7.906}, "sites": [["Li", "4c", 0.1469, 0.25, 0.0662], ["Yb", "4c", 0.0192, 0.25, 0.6943], ["As", "4c", 0.2651, 0.25, 0.3937]], "relaxed_in": "r²SCAN", "starting_structure": "a calculated one from the Materials Project", "slab": {"atoms": 48, "thickness_A": 14.2, "surface_cell": {"a": 4.24, "b": 15.81, "gamma": 90.0}}}, "ground_state": {"method": "r²SCAN", "program": "dft", "energy_above_hull_meV_per_atom": 9, "magnetic_order": "none"}, "notes_on_the_results": {"notes": ["More than 3.5 Å below the face, neighbouring atoms move 0.6 Å against each other as the slab relaxes, so it may no longer be a piece of this crystal. So its figures are unreliable, and none is given as a value.", "The remaining notes are on the crystal's structure and ground state.", "The crystal lies 9 meV per atom above another structure of this formula, one from our own calculations in space group P-62m.", "r²SCAN puts ytterbium's filled 4f states too high, which often closes a gap. In that functional the crystal's electrons nearly fill whole bands, so the real one may well be a semiconductor.", "Spin–orbit coupling takes the ground state's density of states at the Fermi level from 0.19 to 3.85 per eV per atom. So large a change may come from a sharp peak, and is then unreliable."], "on_the_method": {"known_error": "None applies, since it gives no value."}}, "run_times": {"this_property": ["The learned potential PET-OMat, first guess at the structure, which DFT may not use (12 atoms): 10 s on 4 vCPUs (AMD EPYC).", "The learned potential PET-OMat, screening and relaxations of candidate slabs, 3 runs (at most 112 atoms): from 55 s (1 face) to 4.5 min (13 faces) on 16 vCPUs (AMD EPYC), summing to 6.5 min.", "r²SCAN relaxation in a fixed cell, 5 runs (cell with vacuum): from 40 s (24 atoms, 45 k-points, 5 steps) to 4.7 min (48 atoms, 27 k-points, 6 steps) on 16 vCPUs (Intel Xeon), summing to 10 min.", "r²SCAN single point, 9 runs: from 20 s (12 atoms, 910 k-points) to 4.4 min (36 atoms, 78 k-points, cell with vacuum) on 16 vCPUs, summing to 13 min.", "Together these used 7.8 vCPU-hours.", "These runs were for 5 cuts of its faces together."]}}